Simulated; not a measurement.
{"formula": "ZrCo3Si2", "space_group": "C2/m", "property": "magnetic ground state among collinear orders", "method": {"name": "r²SCAN", "program": "dft", "known_error": "On metals of V to Ni other than oxides and halides in our tests, it told rightly whether a magnet has a net moment or is an antiferromagnet in 82 of 96, made strong magnets' net moments 14% too large on average, and gave moments to 13 of 22 that have no magnetic order. Its competing phases and elements may have used any of our builds. Put on one zero, their energies agreed within 0.13 meV per atom in nine of ten, but about one magnetic run in fifty ended in another state."}, "notes": ["The moments are spins alone, and a site's is that within a sphere whose radius is about 0.4 of its atom's shortest bond.", "A label such as Co2 counts that element's sites, in the structure's order.", "r²SCAN puts the magnetic metals Cr, Fe and Co too low in energy beside many of their compounds, so one that has been made can seem unstable, most of all where that element is among its competing phases.", "Plain r²SCAN's moments in the antiferromagnetic metals that we tested were about right where the measured ones are large, but 1 to 2 μB too high where those are about 2 μB or less. Plain r²SCAN also gives moments, small or large, to many metals that have no magnetic order."], "caution": "Some of these results are doubtful; see the notes after them.", "structure": {"cell": {"a": 14.822, "b": 3.672, "c": 8.925, "beta": 108.1}, "sites": [["Zr", "2a", 0, 0, 0], ["Zr", "4i", 0.1548, 0, 0.6933], ["Co", "2d", 0, 0.5, 0.5], ["Co", "4i", 0.046, 0, 0.3343], ["Co", "4i", 0.2145, 0, 0.3939], ["Co", "4i", 0.3213, 0, 0.0283], ["Co", "4i", 0.3788, 0, 0.8046], ["Si", "4i", 0.2014, 0, 0.1358], ["Si", "4i", 0.3615, 0, 0.548], ["Si", "4i", 0.4644, 0, 0.2236]], "relaxed_in": "r²SCAN", "starting_structure": "a calculated one from the Alexandria database"}, "values": {"magnetic_order": "antiferromagnetic", "kind_of_order_is_decided_in_this_method": true, "net_moment_μB_per_formula_unit": 0.0, "site_moments_μB": {"Co2": [0.35, -0.35], "Co3": [0.39, -0.39], "Co4": [0.99, -0.99], "Co5": [0.92, -0.92]}, "list_of_orders": [{"order": "the ground state's order (spins opposed in half of the Co3–Co3 pairs at 2.61 Å, half of the Co2–Co5 pairs at 2.63 Å, half of the Co4–Co4 pairs at 2.73 Å, none of the Co2–Co2 pairs at 3.61 Å, all at 3.66 Å and all of the Co3–Co5 pairs at 3.71 Å)", "energy_meV_per_magnetic_atom": -10.4}, {"order": "spins opposed in half of the Co4–Co4 pairs at 2.73 Å (0.2 to 0.9 μB on only 5/9 of the Co)", "energy_meV_per_magnetic_atom": -9.2}, {"order": "spins opposed in half of the Co3–Co3 pairs at 2.61 Å, half of the Co2–Co5 pairs at 2.63 Å, half of the Co4–Co4 pairs at 2.73 Å, all of the Co2–Co2 pairs at 3.61 Å, all at 3.66 Å and all of the Co3–Co5 pairs at 3.71 Å", "energy_meV_per_magnetic_atom": -0.9}, {"order": "parallel spins on Co4 and Co5 with Co2 opposed (0.3 to 0.9 μB on only 2/3 of the Co)", "energy_meV_per_magnetic_atom": 0}]}, "ground_state": {"method": "r²SCAN", "program": "dft", "energy_above_hull_meV_per_atom": 27}, "notes_on_the_results": {"notes": ["By their coarse meshes of k-points, the list's energies can be several meV off.", "Spins are parallel out to 2.40 Å, and opposed in half of the Co4–Co4 pairs at 2.73 Å and in all at 3.67 Å. That leaves out the Co atoms with smaller moments.", "This is the lowest state found from 26 collinear starts. The list's distances and energies, per magnetic atom, are from rougher runs with fewer k-points, on the structure relaxed from parallel spins. With the two compared states relaxed and with the full k-points, this state lies 14.5 meV per magnetic atom below the state whose large Co spins are parallel. The list leaves out further states, from +0.5 up. The atoms that count as magnetic here are 4/9 of the Co.", "In its magnetic order, a distortion shifts atoms by up to 0.01 Å, which is averaged out in the structure that is given."]}}